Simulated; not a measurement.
{"formula": "BaPdTeO6", "space_group": "P312", "property": "point defect", "of": {"defect": "N on O's site"}, "method": {"name": "DD-RSH-CAM supercell at one k-point, with the atoms held where r²SCAN left them after a search in PBEsol, and corrected for its size", "program": "VASP 6.6.1, with our DFT code for the band gap and the permittivities, and pydefect 0.10.1 for the correction", "known_error": "Four deep acceptors' levels were 0.4 to 1.2 eV deeper than measured."}, "notes": ["Charges from +1 to −1 were calculated, in a supercell of 72 atoms whose images lie 10.4 Å apart. There, at one mean-value k-point, away from Γ, VASP relaxed eight defect structures with PBEsol, and then, with r²SCAN, the best at each charge that the defect held. A relaxation stops, often at its first step in the second functional, once it is predicted to gain under 4 meV more in the first or 8 meV in the second, and that gain is counted. One that runs out of steps may have up to 50 meV left. The size correction (after Kumagai and Oba) uses a static permittivity of 7.7 to 11.4 by axis.", "Only the nearest neighbours are listed, so longer bonds may be left out.", "The remaining notes are on the crystal's structure and ground state.", "In our tests on compounds of Rh, Ir, Pd, Pt or Au with oxygen or a halogen, the gap in r²SCAN was typically 30 to 50% narrower than HSE06's, which may itself be too wide."], "caution": "Some of these results are doubtful; see the notes after them.", "values": {"host_band_gap_eV": 4.93, "stable_charges": [1, 0, -1], "transition_levels": [{"charges": "+1/0", "above_valence_band_eV": 0.31, "below_conduction_band_eV": 4.62}, {"charges": "0/-1", "above_valence_band_eV": 3.86, "below_conduction_band_eV": 1.07}]}, "structure": {"cell": {"a": 5.22, "c": 5.841}, "sites": [["Ba", "1a", 0, 0, 0], ["Pd", "1d", "1/3", "2/3", 0.5], ["Te", "1f", "2/3", "1/3", 0.5], ["O", "6l", 0.3798, 0.0095, 0.6873]], "relaxed_in": "r²SCAN", "starting_structure": "a calculated one from the Alexandria database"}, "ground_state": {"method": "r²SCAN", "program": "our DFT code", "energy_above_hull_meV_per_atom": 0, "magnetic_order": "none"}, "notes_on_the_results": {"notes": ["VASP then ran DD-RSH-CAM on four of the defect's structures and on the perfect cell, with the atoms held. Those are the states that were stable in r²SCAN or might become so, and the hybrid hasn't tested any other charge. The valence-band top is the perfect cell's highest level, moved by r²SCAN's step from its k-point to the true top, and the gap of 4.9 eV is DD-RSH-CAM's by our DFT code. These values leave out spin–orbit coupling, which narrows the ground state's gap by 0.05 eV. DD-RSH-CAM's share of exact exchange falls from 100% at short range to 23% at long range, which is the inverse of the crystal's electronic permittivity, and is half way between at 0.4 Å. Where a band edge is made of d levels whose shell isn't full, DD-RSH-CAM's gap can be far too wide: by 1 to 3 eV in the monoxides from MnO to NiO (Liu et al., 2020, J. Phys.: Condens. Matter 32, 015502). In our tests it is 0.7 eV too wide in TiO₂, whose shell is empty, and in LiCoO₂, whose cobalt has no moment, it is 6.5 eV where HSE06 gives 4.2.", "As the Fermi level rises through the gap, the defect's charge goes from +1 to 0, then −1. (+1/0) lies 0.31 eV above the valence-band top and 4.62 eV below the conduction-band bottom. (0/−1) lies 3.86 eV above the valence-band top and 1.07 eV below the conduction-band bottom.", "Counting from the valence-band top, the study from r²SCAN's energies, in HSE06's gap of 3.3 eV, has (+1/0) at 0.48 eV; (0/−1) at 2.56 eV. That puts (+1/0) 2.84 eV and (0/−1) 0.76 eV below HSE06's conduction-band bottom.", "At a charge of −1, it has 1 Te at 1.95 Å, 1 Pd at 1.98 Å and 1 Ba at 2.64 Å, where O had 1 Te at 1.94 Å, 1 Pd at 2.01 Å and 1 Ba at 2.68 Å. At a charge of 0, with one unpaired electron and 82% of the atoms' spin on one N, it has 1 Pd at 1.93 Å, 1 Te at 2.06 Å and 1 Ba at 2.79 Å, where O had 1 Te at 1.94 Å, 1 Pd at 2.01 Å and 1 Ba at 2.68 Å. At a charge of +1, it has 1 Pd at 1.87 Å, 1 Te at 2.07 Å and 1 Ba at 2.85 Å, where O had 1 Te at 1.94 Å, 1 Pd at 2.01 Å and 1 Ba at 2.68 Å.", "At a charge of +1, DD-RSH-CAM leaves a force of 2.4 eV/Å, net of any in the perfect cell, on an atom, so that state might gain up to some tenths of an eV by relaxing.", "In the study in r²SCAN, the last hole at a charge of +1 is bound hardly more deeply, if at all, than one that traps itself in the perfect crystal, which gains 0.37 eV with its self-interaction avoided. So it may belong or pass to the host, and that charge may not be stable. In the study in r²SCAN, the last electron at a charge of −1 is bound hardly more deeply, if at all, than one that traps itself in the perfect crystal, which gains 0.69 eV with its self-interaction avoided. So it may belong or pass to the host, and that charge may not be stable."]}, "run_times": {"this_property": ["Our DFT code, r²SCAN DFPT permittivity and Born charges with their ground state (9 atoms, 5×5×5 k-mesh, further k-points of its own for the field's response): 51 s on 4 vCPUs (Intel Xeon Platinum 8124M).", "Our DFT code, RPA@r²SCAN dielectric matrix at one q-point with its ground state (9 atoms, 3 k-points, 1,237 empty bands, 150 eV screening cutoff): 15 s on 16 vCPUs (Intel Xeon).", "Our DFT code, DD-RSH-CAM single point (9 atoms, 81 k-points): 25 s on 16 vCPUs (Intel Xeon).", "Our DFT code, DD-RSH-CAM's screened stand-in single point with band energies (9 atoms, 81 k-points, bands at 1 k-point): 50 s on 16 vCPUs (Intel Xeon).", "Our DFT code, r²SCAN single point (9 atoms, 81 k-points): 12 s on 4 vCPUs (Intel Xeon).", "Our DFT code, HSE06 single point with band energies (9 atoms, 81 k-points, bands at 1 k-point): 19 s on 16 vCPUs (AMD EPYC).", "Our DFT code, r²SCAN single point with band energies (9 atoms, 180 k-points, bands at 4 k-points): 16 s on 4 vCPUs (Intel Xeon).", "Our DFT code, r²SCAN DFPT Γ-point phonons, permittivity and Born charges with their ground state (9 atoms, 5×5×5 k-mesh, further k-points of its own for the field's response): 25 s on 16 vCPUs (AMD EPYC).", "pydefect, finite-size charge corrections, 19 runs: 2 to 3 s each on 4 vCPUs, summing to 39 s.", "Its runs, timed or not, include those on the perfect crystal, and the semilocal search for the defect's structures."]}}